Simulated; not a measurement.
{"formula": "Cu2HgGeSeS3", "space_group": "Cm", "property": "point defect", "of": {"defect": "F on S's site", "site": ["S", "4b", 0.3546, 0.2751, 0.2156]}, "method": {"name": "HSE06 supercell at one k-point, with the atoms held where r²SCAN left them after a search in PBEsol, and corrected for its size", "program": "VASP 6.6.1, with our DFT code for the band gap and the permittivities, and pydefect 0.10.1 for the correction"}, "notes": ["VASP then ran HSE06 on three of the defect's structures and on the perfect cell, with the atoms held. Those are the states that were stable in r²SCAN or might become so, and the hybrid hasn't tested any other charge. The valence-band top is the perfect cell's highest level, moved by r²SCAN's step from its k-point to the true top, and the gap of 0.9 eV is HSE06's by our DFT code. These values leave out spin–orbit coupling, which hardly changes the ground state's gap.", "A shallow level's depth isn't the hybrid's own, since the model takes its mass and permittivity from the study in r²SCAN.", "The remaining notes are on the crystal's structure and ground state.", "r²SCAN puts Cu's and Ag's filled d levels too high, so such a compound's gap is typically 0.6 to 1.1 eV too narrow, and can close."], "caution": "Some of these results are doubtful; see the notes after them.", "values": {"host_band_gap_eV": 0.94, "stable_charges": [1, 0], "transition_levels": [{"charges": "+1/0", "above_valence_band_eV": 0.94, "below_conduction_band_eV": 0.0, "kind": "shallow donor"}]}, "structure": {"cell": {"a": 7.894, "b": 7.877, "c": 6.596, "beta": 126.21}, "sites": [["Cu", "4b", 0, 0.2351, 0], ["Hg", "2a", 0.4911, 0, 0.4839], ["Ge", "2a", 0.9815, 0, 0.4806], ["Se", "2a", 0.3548, 0, 0.7649], ["S", "2a", 0.8938, 0, 0.7505], ["S", "4b", 0.3546, 0.2751, 0.2156]], "relaxed_in": "r²SCAN", "starting_structure": "a calculated one from the Open Quantum Materials Database"}, "ground_state": {"method": "r²SCAN", "program": "our DFT code", "energy_above_hull_meV_per_atom": 24, "magnetic_order": "none"}, "notes_on_the_results": {"notes": ["Charges from +1 to −1 were calculated, in a supercell of 48 atoms whose images lie 10.3 Å apart. There, at one mean-value k-point, away from Γ, VASP relaxed twelve defect structures with PBEsol, and then, with r²SCAN, the best at each charge that the defect held. A relaxation stops, often at its first step in the second functional, once it is predicted to gain under 4 meV more in the first or 8 meV in the second, and that gain is counted. One that runs out of steps may have up to 50 meV left. The size correction (after Kumagai and Oba) uses a static permittivity of 12.9 to 16.3 by axis, from our DFT code's perturbation theory with r²SCAN. That functional gives this crystal a direct gap of only 0.24 eV, so the permittivity is a rough one, from a coarse k-mesh that avoids the points of high symmetry. Of two sites it is on the one that is lowest at a charge of +1, by 0.00 eV in PBEsol. Its other charges were started only there, and on another site its levels may differ.", "As the Fermi level rises through the gap, the defect's charge goes from +1 to 0. (+1/0) is shallow: no deeper state of its electron was found, and a hydrogen-like model with a calculated band mass of 0.11 free-electron masses binds it by under 0.01 eV. No negative state was found to be stable in the gap (though the crossing (+1/−1) lies only 0.27 eV inside the conduction band).", "Counting from the valence-band top, the study from r²SCAN's energies, in the same gap, has (+1/0) shallow, under 0.01 eV from the conduction-band bottom by a hydrogen-like model.", "At a charge of +1, it has 1 Ge at 1.78 Å, where S had 1 Ge at 2.26 Å, 2 Cu at 2.29 Å and 1 Hg at 2.60 Å (of which 2 Cu are now 3.23 to 3.36 Å away and 1 Hg is now 3.19 Å away), and lies 0.7 Å off the site.", "In HSE06 some of the charge is in a band at a charge of 0, so that state is left out.", "These further numbers aren't settled. A state at a charge of 0 isn't counted, since some of the charge is in a band. If it is counted, then by HSE06's own states, at +1, 0 and −1, (+1/0) lies 0.80 eV inside the conduction band. The energy of so spread an electron depends on the cell. At its one k-point, the perfect crystal's lowest empty level lies 1.02 eV above the conduction-band bottom, and the electron gains up to 0.13 eV by exchange with itself.", "With so narrow a gap in r²SCAN the bands are far from parabolic, so the band mass is rough, and so is a shallow level's depth. Only the nearest neighbours are listed, so longer bonds may be left out."], "on_the_method": {"known_error": "Twenty donors' levels were 0.13 eV from measured ones on average, but the eight deeper than 0.1 eV were 0.3 off and the worst 1.2."}}, "run_times": {"this_property": ["Our DFT code, r²SCAN single point (8 atoms, 60 k-points): 10 s on 4 vCPUs (AMD EPYC).", "Our DFT code, HSE06 single point with band energies, 2 runs (8 atoms, 100 k-points): 84 s (bands at 3 k-points) and 1.8 min (bands at 5 k-points) on 16 vCPUs (AMD EPYC).", "Our DFT code, HSE06 single point (8 atoms, 100 k-points): 56 s on 16 vCPUs (AMD EPYC).", "Our DFT code, r²SCAN single point with band energies (8 atoms, 128 k-points, bands at 4 k-points): 15 s on 4 vCPUs (AMD EPYC).", "Our DFT code, r²SCAN DFPT permittivity and Born charges with their ground state (8 atoms, 60 k-points): 2.8 min on 16 vCPUs (AMD EPYC).", "Our DFT code, r²SCAN DFPT Γ-point phonons with their ground state (8 atoms, 60 k-points): 13 min on 16 vCPUs (AMD EPYC).", "pydefect, finite-size charge corrections, 14 runs: 2 to 3 s each on 4 vCPUs, summing to 30 s.", "Its runs, timed or not, include those on the perfect crystal, and the semilocal search for the defect's structures."]}}